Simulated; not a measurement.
{"formula": "LiLaP4O12", "space_group": "C2/c", "property": "Seebeck coefficient against doping and temperature", "of": {"carriers": "electrons"}, "method": {"name": "Boltzmann equation at a constant relaxation time, on HSE06's bands with spin–orbit coupling", "program": "The DFT code and BoltzTraP2 26.3.1", "known_error": "In our only tests with gaps over 1 eV in r²SCAN, on three oxides and TiCoSb, whose gaps reach 2.2 eV, it fell short of all 14 measured coefficients, typically by a third. Our tests had bands that were fitted to HSE06's levels at fewer k-points."}, "notes": ["Each mass is that of one parabolic band with as many electrons and the same conductivity or Seebeck coefficient. The Seebeck mass is null where no such band was found.", "The values without an axis are for grains of all orientations side by side. In so low a symmetry the axes are the conductivity's principal ones, which are found anew at each doping and temperature.", "While one sign of carrier conducts, the coefficient depends on how the relaxation time changes with energy, and not on its length. The second set of values has scattering in proportion to the density of states, which in doped crystals missed measurements by more, nearly always falling short, and sometimes had the wrong sign.", "The highest power factor is sought among the dopings of 10¹⁷ to 10²¹ per cm³ that give the coefficient the carriers' own sign, and leave the Fermi level within 0.5 eV of the gap.", "Doping only moves the Fermi level in the static crystal's bands, which is crude at 10²¹ per cm³. Phonon drag and polarons are left out, and whether the crystal can be so doped or so heated isn't calculated.", "The remaining notes are on the crystal's structure and ground state.", "The gap in r²SCAN is typically 20 to 30% too narrow, by our tests."], "values": {"net_doping_per_cm3": [1e+18, 1e+19, 1e+20, 1e+21], "seebeck_coefficient_microvolt_per_K": {"300 K": [-415, -223, -74, -2], "600 K": [-505, -309, -131, -21], "900 K": [-574, -377, -193, -58]}, "seebeck_coefficient_with_scattering_by_density_of_states_microvolt_per_K": {"300 K": [-370, -181, -48, 101], "600 K": [-456, -261, -88, 67], "900 K": [-523, -326, -141, 11]}, "seebeck_coefficient_by_axis_microvolt_per_K": {"best conducting": {"300 K": [-415, -223, -75, null], "600 K": [-507, -311, -135, -32], "900 K": [-579, -382, -198, -68]}, "second": {"300 K": [-415, -223, -73, 2], "600 K": [-503, -307, -128, -12], "900 K": [-570, -374, -188, -50]}, "third": {"300 K": [-415, -223, -74, 6], "600 K": [-504, -308, -130, -16], "900 K": [-573, -376, -191, -54]}}, "conductivity_over_relaxation_time_1e18_per_ohm_m_s": {"300 K": [0.051, 0.51, 4.8, 18], "600 K": [0.047, 0.47, 4.3, 15], "900 K": [0.032, 0.32, 2.7, 11]}, "conductivity_over_relaxation_time_by_axis_1e18_per_ohm_m_s": {"best conducting": {"300 K": [0.052, 0.52, 5.0, null], "600 K": [0.049, 0.49, 4.5, 17], "900 K": [0.034, 0.33, 2.9, 12]}, "second": {"300 K": [0.052, 0.52, 4.9, 16], "600 K": [0.048, 0.48, 4.4, 14], "900 K": [0.032, 0.32, 2.7, 10]}, "third": {"300 K": [0.048, 0.48, 4.6, 16], "600 K": [0.045, 0.45, 4.1, 14], "900 K": [0.03, 0.3, 2.6, 10]}}, "fermi_level_above_the_conduction_band_bottom_eV": {"300 K": [-0.06, 0.01, 0.14, 0.4], "600 K": [-0.18, -0.05, 0.11, 0.35], "900 K": [-0.34, -0.16, 0.04, 0.27]}, "conductivity_mass_in_electron_masses": {"300 K": [0.55, 0.56, 0.58, 1.6], "600 K": [0.59, 0.6, 0.65, 1.9], "900 K": [0.87, 0.89, 1.0, 2.6]}, "seebeck_mass_in_electron_masses": {"300 K": [0.54, 0.54, 0.55, null], "600 K": [0.55, 0.55, 0.55, null], "900 K": [0.62, 0.63, 0.65, 0.65]}, "highest_power_factor_over_relaxation_time_1e10_W_per_m_K2_s": {"300 K": 3.0, "600 K": 7.6, "900 K": 10}, "doping_at_that_power_factor_per_cm3": {"300 K": 4e+19, "600 K": 7e+19, "900 K": 1e+20}, "seebeck_coefficient_at_that_power_factor_microvolt_per_K": {"300 K": -131, "600 K": -152, "900 K": -174}, "gap_of_these_bands_eV": 8.13}, "structure": {"cell": {"a": 16.601, "b": 7.11, "c": 9.929, "beta": 126.52}, "sites": [["Li", "4e", 0, 0.1987, 0.25], ["La", "4e", 0, 0.6968, 0.25], ["P", "8f", 0.1389, 0.0618, 0.1658], ["P", "8f", 0.15, 0.3353, 0.5965], ["O", "8f", 0.0657, 0.0089, 0.2012], ["O", "8f", 0.076, 0.3926, 0.4177], ["O", "8f", 0.115, 0.2237, 0.0529], ["O", "8f", 0.1312, 0.3834, 0.7211], ["O", "8f", 0.1622, 0.1121, 0.5927], ["O", "8f", 0.2431, 0.093, 0.346]], "relaxed_in": "r²SCAN", "starting_structure": "a measured one from the Crystallography Open Database"}, "ground_state": {"method": "r²SCAN", "program": "dft", "energy_above_hull_meV_per_atom": 0, "magnetic_order": "none"}, "notes_on_the_results": {"notes": ["HSE06's levels were calculated at every k-point. A rough fit to them, from r²SCAN's bands, served only to choose the first of those k-points.", "The bands have a gap of 8.13 eV, against a gap of 6.13 eV in r²SCAN with spin–orbit coupling. HSE06 places f bands only roughly, so these results would be unreliable if the narrow f bands of La lay near a band edge, which this calculation doesn't tell.", "Within 0.3 eV of their bottom, the conduction bands have minima at Γ (one valley).", "The sums count the calculated bands' states within 1.2 eV of the band edges, with BoltzTraP2's limit on the Fermi function's argument (fd._FD_XMAX) set to 60. For the second set, our script finds the mean squared velocity at each energy in bins of 0.005 meV, on up to eight randomly shifted k-meshes.", "BoltzTraP2 interpolated the bands from 98 k-points that symmetry leaves distinct, and misses further points near the edges by about 2 meV. As a check, the sums were repeated with those further points in the interpolation, with other random shifts. That changes the given tables of Seebeck coefficients and conductivities by 9% or less, with a coefficient's size taken as at least 86 μV/K and at most 500. Any that it changes by over 10%, or doesn't give, is null, as is an axis's coefficient wherever its conductivity is. So is any mass or power factor that rests on one, or itself changes by over 10%, or whose best doping isn't settled."]}, "run_times": {"this_property": ["r²SCAN+SOC single point with band energies, 5 runs (36 atoms, 24 k-points): from 12 s (bands at 6 k-points) to 70 s (bands at 32 k-points) on 16 vCPUs, summing to 2.8 min.", "Gaussian-process model of a hybrid's correction to the bands, 4 runs: 1 to 2 s each on 4 vCPUs (AMD EPYC), summing to 6 s.", "HSE06+SOC single point with band energies, 7 runs (36 atoms, 12 k-points, light settings): from 61 s (bands at 4 k-points) to 3.4 min (bands at 6 k-points) on 32 vCPUs, summing to 11 min.", "HSE06+SOC single point with band energies, 4 runs (36 atoms, 12 k-points, light settings): from 16 min to 41 min (both of those: bands at 35 k-points) on 32 vCPUs (Intel Xeon), summing to 94 min.", "BoltzTraP2, band interpolation and Boltzmann transport, 2 runs (36 atoms, 39 bands): 68 s (98 irreducible k-points) and 71 s (126 irreducible k-points) on 4 vCPUs (AMD EPYC).", "BoltzTraP2, band interpolation and search for valleys (36 atoms, 39 bands, 98 irreducible k-points): 4 s on 4 vCPUs (AMD EPYC).", "Together these used 57 vCPU-hours."]}}